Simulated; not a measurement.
{"formula": "Li2BaIrCl8", "space_group": "P-1", "property": "refractive index and optical absorption", "method": {"name": "r²SCAN+rVV10 by independent particles, moved to HSE06's gap, without excitons, local fields, phonons or spin–orbit coupling", "program": "The DFT code (and the DFT code for the ground state's spin–orbit coupling)", "known_error": "We have no test on magnets, and in our tests on 54 other crystals with direct gaps over 1.2 eV, it missed the refractive index measured below the gap by 3% on average."}, "notes": ["Spin–orbit coupling, which is left out, may change the gap and this spectrum.", "The onsets share the error of HSE06's gap. In our one test on a magnet of a 4d or 5d metal HSE06's gap was about 2 eV wider than the measured one, and in 44 magnetic insulators of 3d metals it missed by 0.7 eV on average.", "The remaining notes are on the crystal's structure and ground state.", "Without a U, the gap in r²SCAN+rVV10 of a compound with moments on an open d shell can be several times too narrow.", "The magnetic orders were compared without spin–orbit coupling, which is strong on Ir, and can change which is lowest.", "r²SCAN+rVV10 can choose the wrong magnetic order, or give one to a crystal that really has none."], "caution": "Some of these results are doubtful; see the notes after them.", "values": {"refractive_index_at_long_wavelengths": 2.09, "electronic_permittivity": 4.38, "refractive_index_at_589_nm": 1.57, "refractive_index_at_589_nm_by_polarisation": {"along a": 0.91, "at 27° from b": 1.82, "at 45° from c": 1.97}, "birefringence_at_long_wavelengths": 0.361, "birefringence_at_589_nm": 1.053, "abbe_number": null, "onset_of_direct_absorption_at_1_per_μm_eV": 1.51, "onset_above_band_gap_eV": 0.03, "onset_of_direct_absorption_at_10_per_μm_eV": 1.57, "direct_absorption_at_589_nm_per_μm": 8.7, "efficiency_of_an_ideal_solar_cell_0.5_μm_thick_by_direct_absorption_percent": 30.8}, "structure": {"cell": {"a": 5.909, "b": 6.476, "c": 7.978, "alpha": 71.88, "beta": 83.89, "gamma": 86.16}, "sites": [["Li", "2i", 0.4765, 0.5192, 0.803], ["Ba", "1a", 0, 0, 0], ["Ir", "1g", 0, 0.5, 0.5], ["Cl", "2i", 0.0598, 0.5108, 0.7851], ["Cl", "2i", 0.1721, 0.8316, 0.3775], ["Cl", "2i", 0.3405, 0.3088, 0.4889], ["Cl", "2i", 0.4839, 0.7803, 0.9445]], "relaxed_in": "r²SCAN+rVV10", "starting_structure": "a calculated one from the Alexandria database"}, "ground_state": {"method": "r²SCAN+rVV10", "program": "The DFT code, and the DFT code for spin–orbit coupling, in r²SCAN's locally collinear form", "energy_above_hull_meV_per_atom": 61, "magnetic_order": "antiferromagnetic"}, "notes_on_the_results": {"notes": ["Every transition is moved up by 1.01 eV, which makes the least direct gap 1.51 eV, as in HSE06. The band gap in HSE06 is 1.48 eV, and without phonons nothing is absorbed between the two.", "The transition across r²SCAN+rVV10's least direct gap is forbidden or nearly so: its Kane energy 2|p|²/m is under 0.01 eV. No transition at that point up to 3.0 eV higher has a mean Kane energy of 1 eV. But absorption is strong just above that gap, so the transition across the least direct gap doesn't describe the edge.", "The polarisations' onsets lie close together: their spread, from where one reaches 1 per μm to where all do, is 0.04 eV.", "Up to 9 eV, the mean ε₂, smoothed by 0.1 eV, has peaks of 4.2 at 1.7 eV, 1.2 at 2.5 eV, 2.8 at 5.4 eV and 3.4 at 7.4 eV.", "Light of 589 nm lies above the direct gap, so the index there is the real part of a complex one, which we haven't tested and which can change fast with the wavelength. The mean index rises by 0.0849 from 656 to 486 nm, for an Abbe number of 6.6, which doesn't count, since the crystal absorbs at or near those wavelengths.", "The mean indices, the absorption, its onsets and the efficiency are from n and k averaged over the three principal polarisations, whose permittivities are the eigenvalues of the complex tensor. The electronic permittivity is the mean of those eigenvalues in the static limit, and so needn't be the mean index squared. At 589 nm the three polarisations have indices of 0.92, 1.82 and 1.97, and coefficients 4πk/λ of 25, 1.2 and 0.26 per μm. Where the polarisations differ much, a real film or powder can be far from their mean, depending on its grains' size and orientation. Strong transitions at lower photon energies push at least one polarisation's ε₁ near or below zero there. Local fields and those transitions' lifetimes would move and weaken that resonance, so the values at this wavelength are only rough.", "Sunlight (AM1.5G) offers 29.8 mA/cm² above the band gap of 1.48 eV, of which a film 500 nm thick on a mirror, with no reflection at its front, absorbs 28.4. With only the radiative loss of a perfect absorber with that gap, a film's efficiency would be 30.8%. That is as uncertain as the absorption near the edge.", "The shift exceeds the gap that it corrects, so the strength of the absorption near the edge is uncertain. Where that absorption is strong, the index is uncertain too, even at long wavelengths. In a magnet one shift for all transitions is crude, and those within an ion's own shell, which colour many such crystals, are missing. If p, d or f levels of Ir form a band edge, spin–orbit coupling mixes them, which can brighten a weak or forbidden transition, though not one that parity forbids.", "The remaining notes are on the crystal's structure and ground state.", "Spin–orbit coupling takes the ground state's largest spin moment from 0.47 to 0.21 μB.", "The two runs' gaps are 0.49 eV with the coupling and 0.45 eV without it, and the gap that is given adds that change to the ground state's own. The spins' common axis was held where it started, and another may be lower in energy.", "With spin–orbit coupling, Ir's spin density can point many ways within each atom, and r²SCAN has no unique form for that. The run with it takes the locally collinear form, which follows the spin's direction at each point. The gap and Ir's spin can depend strongly on that choice, and on the code. The projected form, which is the DFT code's default and takes only the spin along one axis, tends to give narrower gaps, and the multicollinear form wider ones. None is known to be the most accurate."]}, "run_times": {"this_property": ["HSE06 single point with band energies (24 atoms, 18 k-points, bands at 9 k-points, spin-polarised): 36 s on 32 vCPUs (AMD EPYC).", "r²SCAN+rVV10 single point with independent-particle optics (24 atoms, 72 k-points, 36-point k-mesh for the optics, 215 bands, k·p interpolation between the k-points, spin-polarised): 1.9 min on 16 vCPUs (Intel Xeon).", "r²SCAN+rVV10 single point with independent-particle optics (24 atoms, 72 k-points, 1 k-point for the optics, 50 empty bands, spin-polarised): 2.3 min on 16 vCPUs (Intel Xeon).", "Together these used 86 vCPU-minutes."]}}